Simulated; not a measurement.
{"formula": "ScAg3Al2", "space_group": "P6_3/mmc", "property": "Bader charges", "method": {"name": "r²SCAN, with Bader's analysis of the density", "program": "our DFT code", "known_error": "In our tests on over 100 crystals, our DFT code's and VASP's mean charges of an element differed by 0.01 e in the median, and by about 0.3 e at most, in perchlorates, where our DFT code's match a calculation with all the electrons."}, "notes": ["Sites are numbered by element in the order of the structure's list, and are given only where an element's atoms differ by 0.05 e or more.", "A Bader charge is not an oxidation state: in a salt it's usually smaller, and in an alloy it also counts how the atoms share the space.", "Our own script averages the atoms' charges, and gives any maximum of the density on a bond between two like atoms of a non-metal or metalloid to those atoms.", "Electrons between the atoms, as in an electride, count as an atom's unless the density has a maximum there."], "structure": {"cell": {"a": 4.519, "c": 11.897}, "sites": [["Sc", "2b", 0, 0, 0.25], ["Ag", "2a", 0, 0, 0], ["Ag", "4f", "1/3", "2/3", 0.1194], ["Al", "4f", "1/3", "2/3", 0.6201]], "relaxed_in": "r²SCAN", "starting_structure": "a calculated one from the Alexandria database"}, "values": {"mean_charges_e": {"Sc": 1.52, "Ag": -1.03, "Al": 0.79}, "charges_of_unlike_sites_e": {"Ag1": -0.53, "Ag2": -1.28}, "mean_basin_volumes_Å3": {"Sc": 11.7, "Ag": 22.2, "Al": 13.4}}, "ground_state": {"method": "r²SCAN", "program": "our DFT code", "energy_above_hull_meV_per_atom": 64, "magnetic_order": "none"}, "run_times": {"this_property": ["Our DFT code, r²SCAN single point with Bader charges (12 atoms, 605 k-points): 25 s on 4 vCPUs (AMD EPYC)."]}}